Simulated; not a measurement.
{"formula": "K3ZnF6", "space_group": "P-1", "property": "band gap", "method": {"name": "HSE06, without phonons or spin–orbit coupling", "program": "dft", "known_error": "We have no test on such magnets, and in our tests on 44 magnetic insulators of 3d metals HSE06 missed the measured gap by 0.7 eV on average."}, "notes": ["The least direct gap is taken within one spin.", "HSE06's band edges were sought on its k-mesh, at points where the ground state's bands lie at or near their edges, and where its own levels pointed to a narrower gap. So a place that symmetry doesn't fix is usually taken from those bands, and is only rough.", "Coordinates of k are in the reciprocal axes of the conventional cell.", "The remaining notes are on the crystal's structure and ground state.", "Without a U, r²SCAN can turn an insulating oxide or halide with moments into a metal.", "r²SCAN can give a metal moments that are too large, or that the real one lacks, and can choose the wrong order."], "caution": "The crystal's structure or ground state is in some doubt; see the notes after the results.", "structure": {"cell": {"a": 5.753, "b": 6.175, "c": 6.246, "alpha": 60.6, "beta": 63.29, "gamma": 60.49}, "sites": [["K", "1a", 0, 0, 0], ["K", "2i", 0.2448, 0.2276, 0.2706], ["Zn", "1h", 0.5, 0.5, 0.5], ["F", "2i", 0.214, 0.6276, 0.3601], ["F", "2i", 0.335, 0.2509, 0.7993], ["F", "2i", 0.2825, 0.7744, 0.6718]], "relaxed_in": "r²SCAN", "starting_structure": "a calculated one from the Alexandria database"}, "values": {"band_gap_eV": 1.24, "gap_type": "indirect", "valence_top_at": "zone-boundary point k = (0, 0, 0.5)", "conduction_bottom_at": "zone-boundary point k = (0, 0.5, 0.5)", "least_direct_gap_eV": 1.35, "least_direct_gap_at": "near k = (−0.1, 0.14, 0.25)", "sizes_of_the_largest_moments_within_atomic_spheres_μB": {"Zn": 0.33, "F": 0.2}}, "ground_state": {"method": "r²SCAN", "program": "dft", "energy_above_hull_meV_per_atom": 11, "band_gap_eV": 0.0, "magnetic_order": "ferromagnetic", "kind_of_order_is_decided_in_this_method": false}, "notes_on_the_results": {"notes": ["Both edges belong to the minority spin.", "The structure was relaxed as a metal's, since r²SCAN leaves it no gap.", "The remaining notes are on the crystal's structure and ground state.", "Another structure of this formula, one built by analogy with a form of K₃GaF₆, in space group I4/m, lies 9 meV per atom below the crystal.", "The magnetic order is undecided, since the lowest states are too close to rank with confidence."]}, "run_times": {"this_property": ["HSE06 single point with band energies, 3 runs (10 atoms, 5×5×5 k-mesh, spin-polarised): from 65 s (bands at 15 k-points) to 1.9 min (bands at 10 k-points) on 16 vCPUs (Intel Xeon), summing to 4.2 min."]}}